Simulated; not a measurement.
{"formula": "LiYF4", "space_group": "I4_1/a", "property": "relaxed structure and ground state", "method": {"name": "vdW-DF-cx", "program": "VASP 6.6.1", "in_general": "The crystal is relaxed with density functional theory in VASP, a plane-wave PAW code, using vdW-DF-cx, a nonlocal van der Waals functional, with spin. DFT starts from a learned potential's guess (PET-MAD or PET-OMat) where that lies near the starting structure, and from the starting structure too where the guess goes far. A few collinear magnetic orders are tried wherever a moment survives, and the relaxation keeps the starting symmetry unless such an order lowers it. All this is at 0 K, for perfectly ordered crystals, without zero-point energy, spin–orbit coupling or a Hubbard U. VASP gives the energies, forces and stresses, and our own optimiser moves the atoms and the cell, with the stress corrected for the finite cutoff."}, "values": {"volume_Å3_per_atom": 12.05, "density_g_per_cm3": 3.95, "formation_energy_eV_per_atom": -3.844, "band_gap_eV": 8.17, "least_direct_gap_eV": 8.2, "magnetic_order": "none"}, "structure": {"origin_choice": 2, "cell": {"a": 5.194, "c": 10.721}, "sites": [["Li", "4a", 0, 0.25, 0.125], ["Y", "4b", 0, 0.25, 0.625], ["F", "16f", 0.1664, 0.0318, 0.7934]], "relaxed_in": "vdW-DF-cx", "starting_structure": "a measured one from the Crystallography Open Database", "before_relaxation": {"space_group": "I4_1/a", "origin_choice": 2, "cell": {"a": 5.164, "c": 10.741}, "sites": [["Li", "4a", 0, 0.25, 0.125], ["Y", "4b", 0, 0.25, 0.625], ["F", "16f", 0.1645, 0.0317, 0.7937]]}}, "measured": ["Measured at an unlisted temperature: a = 5.164 Å and c = 10.741 Å (Garcia and Ryan, Acta Crystallographica C, 1993; COD 2001129). The relaxed volume is 1.0% larger. In the measured cell, the relaxed fractional coordinates put every atom within 0.01 Å of its measured place."], "notes_on_the_results": {"notes": ["Relaxed LiYF₄: space group I4_1/a, 12 atoms in the primitive cell, 12.05 Å³ per atom, 3.95 g/cm³", "Neighbours: Li has 4 F at 1.91 Å [LiF₄ tetrahedron, angles 102 to 126°]. Y has 8 F (4 at 2.25 and 4 at 2.30 Å) [YF₈ triangular dodecahedron]. F has 1 Li at 1.91 Å and 2 Y at 2.25 and 2.30 Å. The shortest Li–Y distance is 3.67 Å, Li–Li 3.73 Å and Y–Y 3.73 Å.", "Formation energy: −3.844 eV per atom, from bcc Li (space group Im-3m), hcp Y (space group P6_3/mmc) and F₂ molecules.", "Magnetism: no moments survive from a start with parallel spins.", "Band gap (vdW-DF-cx): 8.17 eV, indirect, from the zone-boundary point k = (0, 0, 1) to Γ. The least direct gap is 8.20 eV, at Γ. Here k is in the reciprocal axes of the conventional cell."]}, "run_times": {"this_calculation": ["VASP, vdW-DF-cx single point, 2 runs (12 atoms): 70 s (128 k-points) and 97 s (32 k-points, spin-polarised, light settings) on 16 vCPUs.", "The learned potential PET-OMat, finite-difference Hessian to precondition DFT's relaxation (12 atoms): 10 s on 4 vCPUs (AMD EPYC).", "VASP, vdW-DF-cx relaxation (12 atoms, 32 k-points, 3 steps): 75 s on 16 vCPUs (AMD EPYC).", "VASP, vdW-DF-cx single point with band energies (12 atoms, 75 k-points, bands at 86 k-points): 68 s on 16 vCPUs (AMD EPYC).", "Together these used 83 vCPU-minutes."]}}